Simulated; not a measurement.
{"title": "Li dissolved in β-W", "series": ["Guests in β-W, between the sites", "Guests in β-W, on the host's site", "Li in elemental metals, between the sites", "Li in elemental metals, on the host's site"], "method": "Plane-wave PAW DFT in our DFT code, in a neutral periodic cell of the ideal crystal, of fixed size, at 0 K, with no zero-point energy or spin–orbit coupling. The learned potential PET-OMat-S 1.0 proposed starting structures, and gives none of the values. r²SCAN relaxed them with quicker settings: a 2×2×2 k-mesh, a smearing of 0.2 eV, coarser grids, larger cores for a host's late metals, and plane waves that fade out around 390 eV. r²SCAN's energies are single points at those structures, on a 5×5×5 mesh (interpolated from a coarser one) with that cutoff at 390 eV and a search for lower electronic and magnetic states, and are extrapolated from a smearing of 0.1 eV to none. PBEsol, RPBE and optB86b-vdW gave single points on the coarse mesh, with spin only where r²SCAN has moments and with those structures stretched to each one's own lattice, and take r²SCAN's correction for the mesh.", "definitions": "A solution energy is that of putting one guest atom in the crystal, and is positive where that costs energy. The guest comes from body-centred cubic Li. A removed host atom joins the host. A relaxation volume is by how much the defect would swell a free crystal, from the cell's pressure. The strain energy is roughly what that swelling would take off the solution energy, and hasn't been taken off. A route's highest saddle includes the making of any vacancy, and so is its activation energy in equilibrium, along its easiest direction. Routes and sites that aren't listed aren't compared, and may be lower.", "known_errors": "These solution energies haven't been checked against measurements. Fast diffusers' activation energies in Ti and Zr were on average 24% off the measured ones. That misses our mark for the values. In metals, solutes' activation energies by vacancies were on average 6% off the measured ones, and their differences 74%. That misses our mark for the differences. In tests, a final mesh 1.6 times as dense moved 9 solution energies by 0.03 eV on average (0.9% of their size, and 0.06 eV at most). Cells of twice the size moved 15 solution energies by 0.05 eV on average (1.4% of their size, and 0.19 eV at most). VASP in our DFT code's place moved 9 solution energies by 0.01 eV on average (0.3% of their size, and 0.03 eV at most).", "host": {"name": "β-W", "structure": "A15 (the β phase)", "space_group": "Pm-3n (223)", "r²SCAN lattice constants, Å": [5.054, 5.054, 5.054], "r²SCAN bulk modulus, GPa": 314, "supercell": "128 sites, at least 14.29 Å from their images"}, "sites": {"on the W site": {"solution energy, eV": {"r²SCAN": 2.1, "PBEsol": 2.06, "RPBE": 1.93, "optB86b-vdW": 1.97}, "agreement": "r²SCAN, PBEsol, RPBE and optB86b-vdW put it from 1.93 to 2.10 eV, a spread of 8% of r²SCAN's value.", "in r²SCAN": {"guest's nearest atoms' distances, Å": {"W": [2.5, 2.5, 2.79, 2.79, 2.79, 2.8, 3.08, 3.08, 3.08, 3.08, 3.08, 3.08, 3.08, 3.08]}, "guest's Bader charge, e": 0.83, "guest's Bader volume, Å³": 2.9, "guest's moment, μB": 0.0, "relaxation volume, Å³": -3.2, "those distances in the perfect crystal, Å": {"W": [2.53, 2.53, 2.83, 2.83, 2.83, 2.83, 3.09, 3.09, 3.09, 3.09, 3.09, 3.09, 3.09, 3.09]}, "guest's distance from the site, Å": 0.0, "largest move of a host atom, Å": 0.04, "strain energy of the fixed cell, eV": 0.0, "atoms around the guest (x y z from it, Å)": "W -2.50 0.00 0.00; W 2.50 0.00 0.00; W -1.25 0.00 -2.50; W 1.26 -2.50 0.00; W -1.25 0.00 2.50; W 1.26 2.50 0.00; W -1.26 -2.50 -1.27; W -1.26 -2.50 1.27; W 1.27 -1.27 -2.50; W -1.26 2.51 -1.27; W 1.27 1.27 -2.50; W 1.27 -1.27 2.51; W -1.26 2.51 1.27; W 1.27 1.27 2.51", "each Wyckoff site's energy over the lowest, with the quicker settings, eV": [["2a", 0.01], ["6c", 0.0]]}}, "added, as an interstitial": {"solution energy, eV": {"r²SCAN": 5.42, "PBEsol": 5.29, "RPBE": 5.24, "optB86b-vdW": 5.2}, "agreement": "r²SCAN, PBEsol, RPBE and optB86b-vdW put it from 5.20 to 5.42 eV, a spread of 4% of r²SCAN's value.", "in r²SCAN": {"form": "The guest lies off the sites, 1.78 Å from the nearest.", "guest's nearest atoms' distances, Å": {"W": [2.12, 2.12, 2.13, 2.27, 2.27]}, "guest's Bader charge, e": 0.74, "guest's Bader volume, Å³": 2.1, "guest's moment, μB": 0.0, "relaxation volume, Å³": 9.5, "atoms around the guest (x y z from it, Å)": "W 1.50 -0.01 1.51; W -0.01 1.50 -1.51; W -1.51 -1.51 0.00; W 1.30 -1.32 -1.31; W -1.32 1.30 1.31; W 1.25 2.50 1.26; W 2.50 1.25 -1.27; W 1.26 -2.52 1.25; W -2.52 1.26 -1.26; W -1.27 -1.26 2.51; W -1.26 -1.27 -2.51", "strain energy of the fixed cell, eV": 0.04}}}, "compared": {"lowest of these sites": {"r²SCAN": "W site", "PBEsol": "W site", "RPBE": "W site", "optB86b-vdW": "W site"}, "each route's highest saddle over the guest on its lowest site, eV": {"as an interstitial": {"r²SCAN": 3.57, "PBEsol": 3.5, "RPBE": 3.57, "optB86b-vdW": 3.5}, "by vacancies": {"r²SCAN": 6.22, "PBEsol": 6.04, "RPBE": 5.76, "optB86b-vdW": 5.85}}, "lowest of these routes": {"r²SCAN": "as an interstitial", "PBEsol": "as an interstitial", "RPBE": "as an interstitial", "optB86b-vdW": "as an interstitial"}}, "run_times": ["r²SCAN relaxation of the perfect supercell, in our DFT code (128 atoms): 149 s on 16 vCPUs (AMD EPYC).", "r²SCAN single points at the full cutoff, on the fine mesh with a search for lower electronic states, and on the coarse mesh, in our DFT code (128 atoms): 1,585 s on 16 vCPUs (AMD EPYC).", "single points in PBEsol, RPBE, optB86b-vdW, in our DFT code (128 atoms): 244 s on 8 vCPUs (AMD EPYC).", "relaxations of a reference crystal or molecule in each functional, in our DFT code, 6 runs (1 to 8 atoms): 4 to 27 s each on 8 vCPUs (AMD EPYC, Intel Xeon).", "a search for single sites' forms with the learned potential PET-OMat-S 1.0, which only proposes structures (128 atoms): 101 s on 4 vCPUs (AMD EPYC).", "r²SCAN relaxations of one site, in our DFT code (128 atoms): 517 s on 8 vCPUs (AMD EPYC 9755).", "r²SCAN single points at the full cutoff, on the fine mesh with a search for lower electronic states, and on the coarse mesh, in our DFT code, 3 runs (128 to 129 atoms): 40 to 50 s each on one H100.", "single points in PBEsol, RPBE, optB86b-vdW, in our DFT code, 2 runs (128 to 129 atoms): 17 to 22 s each on one H100.", "a search for forms and paths with the learned potential PET-OMat-S 1.0, which only proposes structures (129 atoms): 644 s on 8 vCPUs (AMD EPYC).", "a stretch of the search for the lowest path, which is many r²SCAN relaxations and elastic bands, in our DFT code (129 atoms): 211 s on one H100."]}